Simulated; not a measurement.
{"formula": "Bi3SbTe6", "space_group": "R-3m", "property": "a dopant's or impurity's charge states, levels and formation energy", "of": {"defect": "I on Te's site", "site": ["Te", "3a", 0, 0, 0]}, "series": ["Guests on Te's site in Bi3SbTe6 (R-3m)", "I on Te's site in different crystals"], "results": {"r²SCAN+rVV10": {"method": {"name": "r²SCAN+rVV10 supercell at one k-point, searched from several starting structures in PBEsol, corrected for its size, and set against HSE06's band edges, with the energies of the states that are stable or nearly so from a larger supercell of 120 atoms at four k-points", "program": "VASP 6.6.1 for the supercells and the alignment of the band edges, and our DFT code for the host's permittivities, gap in HSE06 and competing phases, with our own scripts for the search, the relaxations and the size correction", "known_error": "As it's run here, 16 levels of single donors were 0.12 eV from measured ones on average, or 39% of their mean depth. It gave no value for 4 more, which may be the harder ones. For impurities of all sorts it missed our pass mark in Ge, since it lacked over a fifth of the levels and it often mistook the change from one guest to another: 29 levels were 24% of the gap off on average, and mostly too high. The tests of the method as it's run here weren't blind: the calculation, and our rules for which values count, were refined after results on those cases had been seen, though nothing was fitted to them. With earlier builds and no larger supercell, a blind test missed our pass mark on 20 donors, whose depths were 0.15 eV from measured ones on average (75% of the mean depth). Formation energies were checked only for 8 interstitial 3d metals in Si, and were 0.43 eV (16%) from measured ones on average, and mostly too low.", "formation_energies": "They are VASP's, all lowered by 0.02 eV, which is our DFT code's difference from it on single points at a charge of +1, each with its own elements. That is because VASP's PAW files here are lighter."}, "values": {"host_band_gap_in_HSE06_eV": 0.7, "stable_charges": [1, 0], "further_charges_may_be_stable": true, "transition_levels": [{"charges": "+1/0", "rests_on": "a hydrogen-like model with r²SCAN's band mass", "above_valence_band_eV": 0.7, "below_conduction_band_eV": 0.0, "kind": "shallow donor"}], "formation_energy_with_fermi_level_at_valence_band_top_eV": {"+1": 0.4, "0": 1.1}, "formation_energy_with_fermi_level_in_mid_gap_eV": 0.75, "growth_for_these_energies": {"favours_the_defect": "most", "chemical_potentials_from_elements_at_0_K_eV": {"I": -1.06, "Te": -0.22}, "in_equilibrium_with": ["I₂ gas at 1000 K and 1 bar", "elemental Sb", "solid Sb₂Te₃ from the Materials Project"]}}, "bader_charges": {"method": "Bader's partition of r²SCAN+rVV10's density in our DFT code, on VASP's structures and spins, in units of e. They are usually much smaller than formal charges.", "by_the_cell's_charge": {"+1": {"guest": -0.51, "atom_that_it_replaces": -0.66, "nearest_neighbours": [{"element": "Bi", "count": 6, "mean_charge": 0.76, "in_the_perfect_crystal": 0.75}]}}}, "second_code": {"method": "Our DFT code repeated the stable states in r²SCAN+rVV10 as single points on VASP's structures and spins, with its own PAW files and its own energies of the elements. It then searched each for a lower electronic state, with the spin free and the atoms held. The structures, the band edges, any change in a larger supercell and any hydrogen-like estimate are taken from the first calculation, so those aren't checked.", "formation_energy_from_the_elements_in_mid_gap": {"VASP_eV": -0.07, "dft_eV": -0.09}, "search_by_charge": {"+1": "It found no state more than 0.05 eV lower."}}}, "HSE06": {"method": {"name": "HSE06 supercell at one k-point, with the atoms relaxed from where r²SCAN+rVV10 left them after a search in PBEsol, and corrected for its size, with r²SCAN+rVV10's changes of energy in a larger supercell of 120 atoms at four k-points", "program": "Our DFT code, after the semilocal runs in VASP 6.6.1, with our own scripts for the search, the relaxations and the size correction", "known_error": "As it's run here, 19 levels of single donors were 0.10 eV from measured ones on average, or 32% of their mean depth. It gave no value for 1 more, which may be the harder ones. For impurities of all sorts it missed our pass mark in Ge, since it lacked over a fifth of the levels and it often mistook the change from one guest to another: 30 levels were 24% of the gap off on average, and mostly too high. The tests of the method as it's run here weren't blind: the calculation, and our rules for which values count, were refined after results on those cases had been seen, though nothing was fitted to them. With an earlier build of VASP, no larger supercell and the atoms held, a blind test missed our pass mark on 20 donors, whose depths were 0.13 eV from measured ones on average (59% of the mean depth)."}, "values": {"host_band_gap_eV": 0.72, "stable_charges": [1, 0], "further_charges_may_be_stable": true, "transition_levels": [{"charges": "+1/0", "rests_on": "a hydrogen-like model with r²SCAN's band mass", "above_valence_band_eV": 0.72, "below_conduction_band_eV": 0.0, "kind": "shallow donor"}]}}, "DD-RSH-CAM": {"method": {"name": "DD-RSH-CAM supercell at one k-point, with the atoms relaxed from where r²SCAN+rVV10 left them after a search in PBEsol, and corrected for its size, with r²SCAN+rVV10's changes of energy in a larger supercell of 120 atoms at four k-points", "program": "Our DFT code, after the semilocal runs in VASP 6.6.1, with our own scripts for the search, the relaxations and the size correction", "known_error": "As it's run here, 20 levels of single donors were 0.15 eV from measured ones on average, or 50% of their mean depth, and mostly too deep. For impurities of all sorts it missed our pass mark in Ge, since it lacked over a fifth of the levels and it often mistook the change from one guest to another: 30 levels were 23% of the gap off on average, and mostly too high. The tests of the method as it's run here weren't blind: the calculation, and our rules for which values count, were refined after results on those cases had been seen, though nothing was fitted to them. With an earlier build of VASP, no larger supercell and the atoms held, a blind test missed our pass mark on 17 donors, whose depths were 0.19 eV from measured ones on average (79% of the mean depth)."}, "values": {"host_band_gap_eV": 0.56, "stable_charges": [1, 0], "further_charges_may_be_stable": true, "transition_levels": [{"charges": "+1/0", "rests_on": "a hydrogen-like model with r²SCAN's band mass", "above_valence_band_eV": 0.56, "below_conduction_band_eV": 0.0, "kind": "shallow donor"}]}}}, "agreement": "The functionals r²SCAN+rVV10, HSE06 and DD-RSH-CAM agree that this defect can turn positive (a donor level), and that it is stable at a charge of +1 and 0. A level counts here however deep it is, and needn't dope the crystal. Further charges may be stable in each. The one level that can be compared is (+1/0): r²SCAN+rVV10, HSE06 and DD-RSH-CAM make it shallow by the same hydrogen-like model, and differ by under 1% of the gap. These results aren't independent: the hybrids start from r²SCAN+rVV10's structures and spins, or from each other's, and try no other charge, and r²SCAN+rVV10 takes HSE06's band edges.", "formation_energy_from_the_elements_in_mid_gap": {"about": "The guest comes from its element at 0 K, and any atom that it replaces returns to its own, so no compound limits their chemical potentials. The Fermi level is in the middle of HSE06's gap, and each method has its own lowest charge there. The elements have r²SCAN's structures and magnetic orders in each method, but for weak moments and moves worth under 0.05 eV, and any change that r²SCAN found in a larger supercell is added in each. Unless it's noted otherwise, the r²SCAN and rev-vdW-DF2 values are VASP's, shifted by our DFT code's difference from it on single points in r²SCAN. The HSE06 value comes from the same code and supercells as its levels, with no dispersion forces. The rev-vdW-DF2 value comes from single points in VASP on r²SCAN's structures and spins, at each charge within 0.5 eV of the lowest in r²SCAN. HSE06's and rev-vdW-DF2's formation energies haven't been checked against measurements.", "r²SCAN+rVV10": {"program": "VASP, shifted towards our DFT code", "charge": 1, "energy_eV": -0.09}, "HSE06": {"program": "our DFT code", "charge": 1, "energy_eV": -0.08, "by_charge_with_fermi_level_at_valence_band_top_eV": {"+1": -0.44}}, "rev-vdW-DF2": {"program": "VASP, shifted towards our DFT code", "charge": 1, "energy_eV": -0.1}, "agreement": {"on_the_sign": "too near zero to tell", "spread_eV": 0.02}}, "explaining_quantities": {"about": "These are for the first supercell, and the charges that came out stable, except those whose energy is only an estimate. Each functional relaxes from the last one's structure, and stops once it's predicted to gain under 8 meV more (16 in r²SCAN, after its first step), so distances may be a few hundredths of an Å off its own minimum, or still the last one's. One k-point can split bonds that should be equal, by as much as 6% for a soft centre in a narrow gap, and so a splitting of that size doesn't show a real distortion. A guest's move off its site may be false too. Orbitals are Kohn–Sham ones at the supercell's one k-point, which misses the band edges, and count from that functional's own valence-band top with no correction for the cell's charge, so they aren't transition levels. The nearest atoms needn't all be bonded.", "host_band_edges_on_r²SCAN+rVV10's_structure_with_the_mean_potentials_aligned": {"r²SCAN+rVV10": {"valence_band_top_eV": 0.0, "conduction_band_bottom_eV": 0.53}, "HSE06": {"valence_band_top_eV": -0.16, "conduction_band_bottom_eV": 0.54}}, "host_static_permittivity_in_r²SCAN_principal_values": [25.4, 127.7, 127.7], "r²SCAN+rVV10": {"moments_and_shares": "within VASP's atomic spheres", "nearest_atoms_of_the_replaced_atom_Å": {"Bi": [3.25, 3.25, 3.26, 3.26, 3.26, 3.26]}, "by_charge": {"+1": {"no_atom_moved_in_this_functional": true, "nearest_atoms_Å": {"Bi": [3.38, 3.39, 3.39, 3.39, 3.39, 3.39]}, "guest_off_its_site_Å": 0.0, "largest_move_of_a_host_atom_Å": 0.14, "the_cell's_moment_μB": 0, "highest_filled_orbital": {"eV": -0.39, "percent_on_the_guest": 0}, "lowest_empty_orbital": {"eV": 0.97, "percent_on_the_guest": 1}}}}, "HSE06": {"moments_and_shares": "Hirshfeld's and Voronoi's, in our DFT code", "nearest_atoms_of_the_replaced_atom_Å": {"Bi": [3.24, 3.24, 3.26, 3.26, 3.26, 3.26]}, "by_charge": {"+1": {"no_atom_moved_in_this_functional": true, "nearest_atoms_Å": {"Bi": [3.37, 3.38, 3.39, 3.39, 3.39, 3.39]}, "guest_off_its_site_Å": 0.0, "largest_move_of_a_host_atom_Å": 0.14, "the_cell's_moment_μB": 0, "highest_filled_orbital": {"eV": -0.35, "percent_on_the_guest": 0}, "lowest_empty_orbital": {"eV": 1.23, "percent_on_the_guest": 1}}}}, "DD-RSH-CAM": {"moments_and_shares": "Hirshfeld's and Voronoi's, in our DFT code", "nearest_atoms_of_the_replaced_atom_Å": {"Bi": [3.25, 3.25, 3.26, 3.26, 3.26, 3.26]}, "by_charge": {"+1": {"no_atom_moved_in_this_functional": true, "nearest_atoms_Å": {"Bi": [3.38, 3.38, 3.39, 3.39, 3.39, 3.39]}, "guest_off_its_site_Å": 0.0, "largest_move_of_a_host_atom_Å": 0.14, "the_cell's_moment_μB": 0, "highest_filled_orbital": {"eV": -0.41, "percent_on_the_guest": 0}, "lowest_empty_orbital": {"eV": 1.07, "percent_on_the_guest": 1}}}}}, "structure": {"host": {"relaxed_in": "r²SCAN+rVV10", "relaxed_by": "our DFT code", "cell": {"a": 8.738, "c": 31.27}, "sites": [["Bi", "18h", 0.1658, 0.8342, 0.7317], ["Sb", "6c", 0, 0, 0.3973], ["Te", "3a", 0, 0, 0], ["Te", "6c", 0, 0, 0.2124], ["Te", "9e", 0.5, 0, 0], ["Te", "18h", 0.162, 0.838, 0.5479]], "starting_structure": "an ordered model of a disordered alloy, made by putting other elements into a structure from the Materials Project or the Crystallography Open Database and relaxing it with the learned potential PET-OMat"}, "defect_in_r²SCAN+rVV10": {"supercell_vectors_Å": [[-4.369, -2.523, -10.423], [8.738, 5.045, -10.423], [0.0, -15.135, 0.0]], "the_16_nearest_atoms_from_the_guest_by_charge_Å": {"+1": [["Bi", 2.26, 1.3, 2.16], ["Bi", -2.26, -1.3, -2.16], ["Bi", -2.27, 1.3, 2.16], ["Bi", 2.28, -1.3, -2.15], ["Bi", -0.01, -2.62, 2.15], ["Bi", 0.01, 2.62, -2.15], ["Te", -2.17, 3.76, 0.0], ["Te", 2.17, -3.76, 0.0], ["Te", -2.17, -3.76, 0.0], ["Te", -4.35, 0.0, 0.0], ["Te", 2.18, 3.76, -0.01], ["Te", 4.35, 0.0, -0.01], ["Te", -2.25, -1.3, 3.79], ["Te", 2.26, -1.3, 3.79], ["Te", 2.25, 1.3, -3.79], ["Te", 0.01, 2.61, 3.79]]}}}, "notes": {"on all the methods": ["Charges from +3 to −1 were calculated, in a supercell of 60 atoms whose images lie 11.6 Å apart. There, at one mean-value k-point, away from Γ, VASP relaxed 64 defect structures with PBEsol, and then, with r²SCAN+rVV10, the best at each charge that the defect held. A relaxation stops, often at its first step in the second functional, once it is predicted to gain under 4 meV more in the first or 8 meV in the second (16 after its first step), and that gain is counted. One that runs out of steps may have up to 50 meV left. The size correction (after Kumagai and Oba) uses a static permittivity of 25 to 128 by axis. Of the structures in PBEsol, 4 began from random distortions on the reported site, at a charge of +1. Where PBEsol left other forms near the best there, the lowest few were relaxed in r²SCAN+rVV10 too. That stage found no clearly lower state that is counted. Each of three sites of Te had its own search through the charges. The numbers here are for the site Te1, on which the defect costs least in r²SCAN+rVV10, to within 0.05 eV, at a charge of +1. Of the four sites that Te has, only three were calculated.", "At a charge of −1 the extra electrons spread widely from each of the search's usual starting structures that settled in PBEsol, whose conduction band lies too low. So four distorted starting structures were relaxed again at a k-point where that band lies 0.14 eV higher. None gave a settled structure with those electrons localised in the gap. A DX centre isn't ruled out.", "The levels on the other sites are only for information, and are from r²SCAN+rVV10's energies in the first supercell, counted from HSE06's valence-band top. On Te2 it costs 0.02 eV more in mid-gap, and has (+1/0) shallow, under 0.01 eV from the conduction-band bottom by a hydrogen-like model. On Te3 it costs as much in mid-gap, and has (+1/0) shallow, under 0.01 eV from the conduction-band bottom by a hydrogen-like model.", "Only the nearest neighbours are listed, so longer bonds may be left out.", "An element's sites are numbered in the order in which the structure lists them.", "Every value leaves out spin–orbit coupling, which in r²SCAN+rVV10 narrows the host's gap by 0.46 eV (84%).", "The host was relaxed with its symmetry kept. On a coarser k-mesh that both codes took, VASP's gap with the supercell's PAW files differs from our DFT code's in HSE06 by −0.063 eV (−9.0%), and in DD-RSH-CAM by −0.051 eV (−9.0%). The conduction-band bottom is set by our DFT code's gap, so depths below it from VASP's cells would change by as much against VASP's own.", "DD-RSH-CAM's share of exact exchange comes from the electronic permittivity in r²SCAN, and wasn't made self-consistent. Fitted to the screening in the random-phase approximation on r²SCAN's bands, its inverse range is 1.16 Å⁻¹.", "Spin–orbit coupling closes the host's gap in r²SCAN, or nearly does, and may invert its bands, so that gap's change may understate how far the edges move.", "The search can still miss a lower structure. In 91 settled defects of a random sample, twelve further random starting structures at each charge that they held lowered the least energy at some Fermi level by over 0.1 eV in 11, in r²SCAN's first supercell. The median of those falls was 0.4 eV (17% of the gap), and the largest 1.9 eV. Counting unstable charges too, 27 of 424 states fell by over 0.1 eV. This record's values include no such further random structures.", "To scale any error here, 0.1 eV is 14% of this crystal's gap in HSE06. The tests and other runs of ours that the methods' notes cite mostly used earlier builds of the programs."], "on r²SCAN+rVV10": ["Aligned by the mean electrostatic potential, HSE06's valence-band top lies 0.16 eV below r²SCAN+rVV10's, and its conduction-band bottom level with r²SCAN+rVV10's, whose gap is 0.53 eV with the supercell's settings. Unless it is said below, a deep level stays put while those edges move, so its depth changes by that edge's shift.", "With r²SCAN+rVV10, VASP also relaxed the states that are stable or nearly so in a larger supercell, of 120 atoms whose images lie 16.9 Å apart, and corrected them likewise. That changed their energies by −0.01 eV at +1. In that cell they and the perfect crystal were last relaxed with four k-points in place of one, which by itself changed their energies by up to 0.01 eV. The results include those changes, while the structures are the first cell's. Any other charge takes the change of the nearest one that was repeated. Counting from the valence-band top, the first cell alone gave (+1/0) shallow, under 0.01 eV from the conduction-band bottom by a hydrogen-like model.", "The level (+1/0) is shallow: no deeper state of its electron was found by a search that began in PBEsol, and a hydrogen-like model with a calculated band mass of 0.19 free-electron masses binds it by under 0.01 eV.", "At a charge of +1, it has 6 Bi at 3.39 Å, where Te had 6 Bi at 3.25 Å.", "These energies put the crystal 1 meV per atom above its competing phases of other formulas, which is within the functional's error, so it is taken as level with them, which narrows the chemical potentials' range or fixes them.", "I₂ is taken as no richer than at 1000 K and 1 bar, and all else is at 0 K.", "The chemical potentials rest on energies at 0 K in r²SCAN+rVV10, by our DFT code, of the elements, the host and any competing phases, each relaxed within its symmetry and searched for lower magnetic states in small cells. Those phases were picked from lists of known and predicted crystals by earlier calculations and learned potentials' estimates, so one may have been missed. Unmeasured cells that seem to be only the host with a little of the guest weren't counted."], "on HSE06": ["Our DFT code then relaxed the perfect cell and two of the defect's structures in HSE06, on the same lattice but without dispersion forces. The perfect cell's atoms moved by up to 0.04 Å, which gained 0.05 eV, and the defect's structures were given the same moves beforehand. The valence-band top and the gap of 0.72 eV are HSE06's by our DFT code for the crystal's own cell, whose atoms were relaxed likewise, but on a k-mesh and with its symmetry kept. That widened the gap by 0.02 eV.", "At each structure's end our DFT code searched for a lower electronic state, with the net spin free. The atoms were held in that search, so it can miss a state that is lower only once they have moved. For the states that count it found none more than 0.03 eV lower.", "With r²SCAN+rVV10, VASP also relaxed the states that are stable or nearly so in a larger supercell, of 120 atoms whose images lie 16.9 Å apart, and corrected them likewise. That changed their energies by −0.01 eV at +1. In that cell they and the perfect crystal were last relaxed with four k-points in place of one, which by itself changed their energies by up to 0.01 eV. HSE06 wasn't run in that cell, and its energies at those charges are given the same changes. Any other charge takes the change of the nearest one that was repeated.", "As the Fermi level rises through the gap, the defect's charge goes from +1 to 0. (+1/0) is shallow: no deeper state of its electron was found, and a hydrogen-like model with a calculated band mass of 0.19 free-electron masses binds it by under 0.01 eV. No negative state was found to be stable in the gap.", "Counting from the valence-band top, the study from r²SCAN+rVV10's energies, in HSE06's gap of 0.70 eV on r²SCAN's structure, has (+1/0) shallow, under 0.01 eV from the conduction-band bottom by a hydrogen-like model.", "At a charge of +1, it has 6 Bi at 3.38 Å, where Te had 6 Bi at 3.24 Å.", "In HSE06 some of the charge is in a band at a charge of 0, so that state is left out.", "The defect's own relaxation in HSE06 gained 0.00 eV at +1.", "These further numbers aren't settled. A state at a charge of 0 isn't counted, since some of the charge is in a band. If it is counted, then by HSE06's own states, at +1 and 0, (+1/0) lies 0.42 eV inside the conduction band. The energy of so spread an electron depends on the cell. At its one k-point, the perfect crystal's lowest empty level lies 0.51 eV above the conduction-band bottom, and the electron gains up to 0.06 eV by exchange with itself.", "A shallow level's depth isn't the hybrid's own, since the model takes the mass and permittivity that the study in r²SCAN used."], "on DD-RSH-CAM": ["Our DFT code then relaxed the perfect cell and two of the defect's structures in DD-RSH-CAM, on the same lattice but without dispersion forces. The perfect cell's atoms moved by up to 0.02 Å, which gained 0.01 eV, and the defect's structures were given the same moves beforehand. The valence-band top and the gap of 0.56 eV are DD-RSH-CAM's by our DFT code for the crystal's own cell, whose atoms were relaxed likewise, but on a k-mesh and with its symmetry kept. That hardly changed the gap. DD-RSH-CAM's share of exact exchange falls from 100% at short range to 4% at long range, which is the inverse of the crystal's electronic permittivity, and is half way between at 0.4 Å.", "At each structure's end our DFT code searched for a lower electronic state, with the net spin free. The atoms were held in that search, so it can miss a state that is lower only once they have moved. For the states that count it found none more than 0.03 eV lower.", "With r²SCAN+rVV10, VASP also relaxed the states that are stable or nearly so in a larger supercell, of 120 atoms whose images lie 16.9 Å apart, and corrected them likewise. That changed their energies by −0.01 eV at +1. In that cell they and the perfect crystal were last relaxed with four k-points in place of one, which by itself changed their energies by up to 0.01 eV. DD-RSH-CAM wasn't run in that cell, and its energies at those charges are given the same changes. Any other charge takes the change of the nearest one that was repeated.", "As the Fermi level rises through the gap, the defect's charge goes from +1 to 0. (+1/0) is shallow: no deeper state of its electron was found, and a hydrogen-like model with a calculated band mass of 0.19 free-electron masses binds it by under 0.01 eV. No negative state was found to be stable in the gap.", "Counting from the valence-band top, the study from r²SCAN+rVV10's energies, in HSE06's gap of 0.7 eV, has (+1/0) shallow, under 0.01 eV from the conduction-band bottom by a hydrogen-like model.", "At a charge of +1, it has 6 Bi at 3.39 Å, where Te had 6 Bi at 3.25 Å.", "In DD-RSH-CAM some of the charge is in a band at a charge of 0, so that state is left out.", "The defect's own relaxation in DD-RSH-CAM gained 0.00 eV at +1.", "These further numbers aren't settled. A state at a charge of 0 isn't counted, since some of the charge is in a band. If it is counted, then by DD-RSH-CAM's own states, at +1 and 0, (+1/0) lies 0.40 eV inside the conduction band. The energy of so spread an electron depends on the cell. At its one k-point, the perfect crystal's lowest empty level lies 0.51 eV above the conduction-band bottom, and the electron gains up to 0.06 eV by exchange with itself.", "A shallow level's depth isn't the hybrid's own, since the model takes the mass and permittivity that the study in r²SCAN used."]}, "run_times": ["HSE06 single point, with a search for lower states, in our DFT code (60 atoms): 19 s on one H200.", "HSE06 relaxation, with a search for lower states, in our DFT code (60 atoms): 14 s on one H100.", "HSE06 band edges of the host in our DFT code (20 atoms): 23 s on 16 vCPUs (AMD EPYC).", "HSE06 relaxation of the host's own cell in our DFT code (20 atoms): 63 s on 8 vCPUs (AMD EPYC).", "HSE06 band edges of the host in our DFT code (20 atoms): 155 s on 8 vCPUs (Intel Xeon).", "HSE06 relaxation, with a search for lower states, in our DFT code, 2 runs (60 atoms): 1,024 s each on 8 vCPUs (AMD EPYC, Intel Xeon).", "DD-RSH-CAM single point, with a search for lower states, in our DFT code (60 atoms): 322 s on 8 vCPUs (AMD EPYC).", "DD-RSH-CAM relaxation, with a search for lower states, in our DFT code, 3 runs (60 atoms): 309 to 682 s each on 8 vCPUs (AMD EPYC).", "DD-RSH-CAM band edges of the host in our DFT code (20 atoms): 44 s on 16 vCPUs (AMD EPYC).", "DD-RSH-CAM relaxation of the host's own cell in our DFT code (20 atoms): 223 s on 8 vCPUs (Intel Xeon).", "DD-RSH-CAM band edges of the host in our DFT code (20 atoms): 134 s on 8 vCPUs (Intel Xeon).", "HSE06 single point of a reference in our DFT code, 2 runs (3 to 4 atoms): 17 to 22 s each on 8 vCPUs (AMD EPYC).", "r²SCAN+rVV10 single point, with a search for lower states, in our DFT code, 2 runs (60 atoms): 151 to 251 s each on 8 vCPUs (Intel Xeon).", "r²SCAN+rVV10 single point of a reference in our DFT code, 2 runs (3 to 4 atoms): 7 to 12 s each on 8 vCPUs (AMD EPYC, Intel Xeon)."]}